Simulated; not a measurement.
{"formula": "Mg2AgAu", "space_group": "P4/mmm", "property": "Mössbauer parameters", "of": {"nucleus": "197Au"}, "method": {"name": "r²SCAN", "program": "dft", "known_error": "Those of linear gold(I) were 11 to 38% too small, and those of square-planar gold(III) up to 1.9 mm/s off, most of all where the measured one is near zero."}, "notes": ["Spin–orbit coupling is left out, which can move the gradients at and beside Au. In our tests it moved some heavy elements' by next to nothing, and Bi's in Bi₂Se₃ by over half.", "The line was fitted to shifts from −1.47 to +2.45 mm/s, so one outside that range may be further off."], "values": {"sites": {"Au": {"isomer_shift_mm_per_s": null, "quadrupole_splitting_mm_per_s": 0.5, "Vzz_1e21_V_per_m2": 4.72, "asymmetry": 0, "Vzz_axis": "along c"}}}, "structure": {"cell": {"a": 4.593, "c": 3.354}, "sites": [["Mg", "2e", 0, 0.5, 0.5], ["Ag", "1a", 0, 0, 0], ["Au", "1c", 0.5, 0.5, 0]], "relaxed_in": "r²SCAN", "starting_structure": "a calculated one from the Open Quantum Materials Database"}, "ground_state": {"method": "r²SCAN", "program": "dft", "energy_above_hull_meV_per_atom": 14, "magnetic_order": "none"}, "notes_on_the_results": {"notes": ["The parameters are for atoms at rest. Velocities are for the γ ray of 77.3 keV. The splitting has the sign of eQVzz, for the ground level's tabulated quadrupole moment Q of +547 mb (Stone, IAEA, INDC(NDS)-0833, 2021).", "At Au the isomer shift comes out as +4.29 mm/s.", "By Löwdin's projections in the DFT code, Au's d orbitals hold 9.83 electrons, and dxy + dx²−y² − (dxz + dyz)/2 − dz² is −0.01, with z along the axis of Vzz. These counts move charge from anions to cations, so they compare only between sites with like neighbours, and to about 0.03 electron. A positive imbalance makes Vzz more positive, but uneven p orbitals, which aren't counted, often outweigh it.", "The isomer shift is against a source in Pt, from the density at the nucleus by a straight line that is fitted to the measured shifts of 12 sites. It misses those by nearly a fifth of their range, so the shift isn't given as a value.", "The remaining notes are on the crystal's structure and ground state.", "The crystal lies 14 meV per atom above another structure of this formula, one from the Materials Project in space group Fm-3m."]}, "run_times": {"this_property": ["r²SCAN single point with electric field gradients (4 atoms, 13,872 k-points): 93 s on 4 vCPUs (Intel Xeon).", "r²SCAN single point with electric field gradients on a coarser k-mesh as a check (4 atoms, 5,408 k-points): 38 s on 4 vCPUs (Intel Xeon).", "r²SCAN single point (4 atoms, 2,744 k-points): 20 s on 4 vCPUs (AMD EPYC).", "Together these used 10 vCPU-minutes."]}}